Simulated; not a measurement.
{"formula": "RhAl", "space_group": "Pm-3m", "property": "relaxed structure and ground state", "method": {"name": "r²SCAN", "program": "ABINIT 10.8.3", "in_general": "The crystal is relaxed with density functional theory in ABINIT, a plane-wave PAW code, using r²SCAN, a meta-GGA functional, with spin. DFT starts from a learned potential's guess (PET-MAD or PET-OMat) where that lies near the starting structure, and from the starting structure too where the guess goes far. A few collinear magnetic orders are tried wherever a moment survives, and the relaxation keeps the starting symmetry unless such an order lowers it. All this is at 0 K, for perfectly ordered crystals, without zero-point energy, spin–orbit coupling, a Hubbard U or long-range dispersion forces. ABINIT's PAW files are the JTH set, which was made with PBE."}, "structure": {"cell": {"a": 2.982}, "sites": [["Rh", "1a", 0, 0, 0], ["Al", "1b", 0.5, 0.5, 0.5]], "relaxed_in": "r²SCAN", "starting_structure": "a calculated one from the Materials Project", "before_relaxation": {"space_group": "Pm-3m", "cell": {"a": 2.977}, "sites": [["Rh", "1a", 0, 0, 0], ["Al", "1b", 0.5, 0.5, 0.5]]}}, "values": {"volume_Å3_per_atom": 13.26, "density_g_per_cm3": 8.14, "formation_energy_eV_per_atom": -1.157, "band_gap_eV": 0.0, "magnetic_order": "none"}, "notes_on_the_results": {"notes": ["Relaxed RhAl: space group Pm-3m, 2 atoms in the primitive cell, 13.26 Å³ per atom, 8.14 g/cm³", "Neighbours: Rh has 8 Al at 2.58 Å and 6 Rh at 2.98 Å. Al has 8 Rh at 2.58 Å and 6 Al at 2.98 Å.", "Formation energy: −1.157 eV per atom, from fcc Rh (space group Fm-3m) and fcc Al (space group Fm-3m).", "Magnetism: no moments. No lower state came from starting with parallel spins.", "Band gap (r²SCAN): none, so it is a metal. The density of states at the Fermi level, averaged over about 0.1 eV, is 0.22 per eV per atom."]}, "run_times": {"this_calculation": ["ABINIT, r²SCAN single point, 3 runs (2 atoms, light settings): from 33 s (1,458 k-points) to 68 s (256 k-points, spin-polarised) on 16 vCPUs (AMD EPYC), summing to 2.4 min.", "The learned potential PET-OMat, finite-difference Hessian to precondition DFT's relaxation, 2 runs (2 atoms): 9 s each on 4 vCPUs (AMD EPYC).", "ABINIT, r²SCAN relaxation, 2 runs (2 atoms, 2 steps): 57 s (4,394 k-points) and 60 s (2,048 k-points) on 16 vCPUs (AMD EPYC).", "ABINIT, r²SCAN single point with band energies (2 atoms, 13×13×13 k-mesh, bands at 146 k-points): 51 s on 16 vCPUs (AMD EPYC).", "Together these used 85 vCPU-minutes."]}}